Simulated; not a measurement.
{"material": "amorphous Ga₂Ge₂O₇ on 4H-SiC", "family": "amorphous insulators on GaN and silicon carbide", "design": {"channel": "4H-SiC", "host": "Ge", "guest": "Ga", "share": 0.5, "nitrogen": 0}, "what": "one periodic stack of amorphous Ga₂Ge₂O₇ and 4H-SiC(0001), with two interfaces", "formula": "Ga20C120Ge20H24O82Si120", "method": "Quenched from the melt with the learned potential PET-MAD, and partly relaxed in r²SCAN with the channel's inner planes held. The barriers use this stack's line-up, HSE06 edges for the channel, and dielectric-dependent PBE0 edges for the vibrating glass. The channel is two mirrored halves, whose backs are capped with hydrogen and face each other across a gap.", "check_against_measurements": {"summary": "Barriers for holes were compared with 18 photoemission values from three groups, mostly of simple oxides on GaN. A change of insulator within one group's values was 0.63 eV off, against 1.03 eV for predicting no change, but among the metal oxides alone it was hardly better than predicting no change. Barriers for electrons failed the same check (1.6 eV off, no better than no change), and oxynitrides, the interface's own dipole and the other properties are unchecked.", "properties": {"barrier for holes": {"bar": "missed, with an error in a change of 0.63 eV, where 0.5 was allowed and predicting no change gives 1.03", "least_change_taken_as_resolved": "0.65 eV"}}, "failed": {"barrier for electrons": "an error in a change of 1.63 eV, against a bar of 0.50 and 1.60 for predicting no change"}}, "known_limit": "Against 12 measured cases on GaN and SiC, ten of this method's conduction edges were within about 0.8 eV, as often high as low. MgO's was about 3 eV too low, and that of an oxide of Al and Ti 1.5 eV too high. So a change in the barrier for electrons between insulators was no better than predicting none.", "caveats": ["By our own rule, a cell is partly crystallised if its cations' strongest Bragg peak is over half a perfect crystal's. Glassy ones have 0.15 to 0.4 of it, and some lie between.", "The hybrid's gaps of these glasses can miss those of real films by about 2 eV either way. Silica's is 9.9 eV against a measured 8.9 (Afanas'ev and Stesmans, 2000), and MgO's barriers on GaN are 2.3 eV for holes and 0.1 for electrons, against a measured 1.2 and 2.8 (Supardan and colleagues, 2019)."], "quench_ps": 14.4, "partly_crystallised": false, "strongest_bragg_peak_of_the_cations": 0.231, "barriers_ev": {"electrons": -0.983, "holes": 3.548}, "r2scan_gap_at_one_k_point_ev": 1.131, "largest_force_left_ev_angstrom": 0.034, "structure_from_learned_potential": {"lattice_angstrom": [[9.228, 5.328, 0.0], [-9.228, 5.328, 0.0], [0.0, 0.0, 46.658]], "sites_fractional": [["Si", 0.9975, 0.5028, 0.5901], ["Si", 0.166, 0.8353, 0.5865], ["Si", 0.9974, 0.0027, 0.5874], ["Si", 0.1722, 0.3358, 0.5896], ["Si", 0.3387, 0.6724, 0.5895], ["Si", 0.3305, 0.1636, 0.586], ["Si", 0.5042, 0.5027, 0.5857], ["Si", 0.668, 0.8302, 0.5873], ["Si", 0.4998, 0.0041, 0.5864], ["Si", 0.6619, 0.3339, 0.5903], ["Si", 0.8339, 0.6697, 0.5852], ["Si", 0.8263, 0.1634, 0.5885], ["C", 0.1676, 0.6669, 0.5753], ["C", 0.3324, 0.9995, 0.5729], ["C", 0.1654, 0.1679, 0.5738], ["C", 0.3352, 0.5037, 0.5746], ["C", 0.5027, 0.8364, 0.5744], ["C", 0.4978, 0.332, 0.5737], ["C", 0.6677, 0.6671, 0.5723], ["C", 0.8311, 0.0002, 0.5738], ["C", 0.666, 0.1708, 0.574], ["C", 0.8311, 0.4994, 0.5747], ["C", 0.0003, 0.8368, 0.5732], ["C", 0.0001, 0.3337, 0.5772], ["Si", 0.1668, 0.6661, 0.5343], ["Si", 0.3332, 0.9999, 0.533], ["Si", 0.1662, 0.1672, 0.5336], ["Si", 0.3331, 0.5006, 0.534], ["Si", 0.5004, 0.8337, 0.5338], ["Si", 0.5, 0.3329, 0.5335], ["Si", 0.6667, 0.6667, 0.5326], ["Si", 0.8328, 0.0001, 0.5336], ["Si", 0.6668, 0.1679, 0.5337], ["Si", 0.8326, 0.499, 0.534], ["Si", 0.0002, 0.8343, 0.5331], ["Si", 0.0002, 0.3335, 0.5349], ["C", 0.1667, 0.5, 0.52], ["C", 0.3333, 0.8333, 0.52], ["C", 0.1667, 1.0, 0.52], ["C", 0.3333, 0.3333, 0.52], ["C", 0.5, 0.6667, 0.52], ["C", 0.5, 0.1667, 0.52], ["C", 0.6667, 0.5, 0.52], ["C", 0.8333, 0.8333, 0.52], ["C", 0.6667, 1.0, 0.52], ["C", 0.8333, 0.3333, 0.52], ["C", 0.0, 0.6667, 0.52], ["C", 0.0, 0.1667, 0.52], ["Si", 0.1667, 0.5, 0.4794], ["Si", 0.3333, 0.8333, 0.4794], ["Si", 0.1667, 1.0, 0.4794], ["Si", 0.3333, 0.3333, 0.4794], ["Si", 0.5, 0.6667, 0.4794], ["Si", 0.5, 0.1667, 0.4794], ["Si", 0.6667, 0.5, 0.4794], ["Si", 0.8333, 0.8333, 0.4794], ["Si", 0.6667, 1.0, 0.4794], ["Si", 0.8333, 0.3333, 0.4794], ["Si", 0.0, 0.6667, 0.4794], ["Si", 0.0, 0.1667, 0.4794], ["C", 0.1667, 0.6667, 0.4659], ["C", 0.3333, 0.0, 0.4659], ["C", 0.1667, 0.1667, 0.4659], ["C", 0.3333, 0.5, 0.4659], ["C", 0.5, 0.8333, 0.4659], ["C", 0.5, 0.3333, 0.4659], ["C", 0.6667, 0.6667, 0.4659], ["C", 0.8333, 0.0, 0.4659], ["C", 0.6667, 0.1667, 0.4659], ["C", 0.8333, 0.5, 0.4659], ["C", 0.0, 0.8333, 0.4659], ["C", 0.0, 0.3333, 0.4659], ["Si", 0.1667, 0.6667, 0.4254], ["Si", 0.3333, 0.0, 0.4254], ["Si", 0.1667, 0.1667, 0.4254], ["Si", 0.3333, 0.5, 0.4254], ["Si", 0.5, 0.8333, 0.4254], ["Si", 0.5, 0.3333, 0.4254], ["Si", 0.6667, 0.6667, 0.4254], ["Si", 0.8333, 0.0, 0.4254], ["Si", 0.6667, 0.1667, 0.4254], ["Si", 0.8333, 0.5, 0.4254], ["Si", 0.0, 0.8333, 0.4254], ["Si", 0.0, 0.3333, 0.4254], ["C", 1.0, 0.5, 0.4121], ["C", 0.1667, 0.8333, 0.4121], ["C", 0.0, 0.0, 0.4121], ["C", 0.1667, 0.3333, 0.4121], ["C", 0.3333, 0.6667, 0.4121], ["C", 0.3333, 0.1667, 0.4121], ["C", 0.5, 0.5, 0.4121], ["C", 0.6667, 0.8333, 0.4121], ["C", 0.5, 1.0, 0.4121], ["C", 0.6667, 0.3333, 0.4121], ["C", 0.8333, 0.6667, 0.4121], ["C", 0.8333, 0.1667, 0.4121], ["Si", 1.0, 0.5, 0.3715], ["Si", 0.1667, 0.8333, 0.3715], ["Si", 0.0, 0.0, 0.3715], ["Si", 0.1667, 0.3333, 0.3715], ["Si", 0.3333, 0.6667, 0.3715], ["Si", 0.3333, 0.1667, 0.3715], ["Si", 0.5, 0.5, 0.3715], ["Si", 0.6667, 0.8333, 0.3715], ["Si", 0.5, 1.0, 0.3715], ["Si", 0.6667, 0.3333, 0.3715], ["Si", 0.8333, 0.6667, 0.3715], ["Si", 0.8333, 0.1667, 0.3715], ["C", 0.1667, 0.6667, 0.358], ["C", 0.3333, 0.0, 0.358], ["C", 0.1667, 0.1667, 0.358], ["C", 0.3333, 0.5, 0.358], ["C", 0.5, 0.8333, 0.358], ["C", 0.5, 0.3333, 0.358], ["C", 0.6667, 0.6667, 0.358], ["C", 0.8333, 0.0, 0.358], ["C", 0.6667, 0.1667, 0.358], ["C", 0.8333, 0.5, 0.358], ["C", 0.0, 0.8333, 0.358], ["C", 0.0, 0.3333, 0.358], ["H", 0.1667, 0.6667, 0.335], ["H", 0.3333, 0.0, 0.335], ["H", 0.1667, 0.1667, 0.335], ["H", 0.3333, 0.5, 0.335], ["H", 0.5, 0.8333, 0.335], ["H", 0.5, 0.3333, 0.335], ["H", 0.6667, 0.6667, 0.335], ["H", 0.8333, 0.0, 0.335], ["H", 0.6667, 0.1667, 0.335], ["H", 0.8333, 0.5, 0.335], ["H", 0.0, 0.8333, 0.335], ["H", 0.0, 0.3333, 0.335], ["Si", 1.0, 0.5007, 0.0006], ["Si", 0.1632, 0.8339, 0.9996], ["Si", 0.9935, 0.9987, 0.0002], ["Si", 0.1672, 0.3358, 0.0015], ["Si", 0.3343, 0.6707, 0.0006], ["Si", 0.3318, 0.164, 0.9984], ["Si", 0.497, 0.5019, 0.9986], ["Si", 0.6646, 0.8355, 0.0022], ["Si", 0.4953, 0.9988, 0.0004], ["Si", 0.6693, 0.3347, 0.9983], ["Si", 0.8272, 0.6676, 0.9998], ["Si", 0.8361, 0.1678, 0.0011], ["C", 0.1653, 0.6673, 0.0132], ["C", 0.3305, 0.9997, 0.014], ["C", 0.1651, 0.166, 0.0127], ["C", 0.3333, 0.5024, 0.014], ["C", 0.4984, 0.8352, 0.0146], ["C", 0.5009, 0.3344, 0.0113], ["C", 0.6628, 0.6665, 0.0137], ["C", 0.8313, 0.0013, 0.0151], ["C", 0.6666, 0.1677, 0.0124], ["C", 0.8326, 0.5016, 0.0128], ["C", 0.9955, 0.8324, 0.0132], ["C", 0.9997, 0.3349, 0.0143], ["Si", 0.1665, 0.6668, 0.0538], ["Si", 0.3327, 0.0001, 0.0538], ["Si", 0.1666, 0.1661, 0.0535], ["Si", 0.3338, 0.5006, 0.054], ["Si", 0.4995, 0.8337, 0.0544], ["Si", 0.5002, 0.3334, 0.0529], ["Si", 0.6658, 0.6663, 0.054], ["Si", 0.8332, 0.0004, 0.0546], ["Si", 0.6664, 0.1669, 0.0535], ["Si", 0.833, 0.5002, 0.0536], ["Si", 0.9992, 0.8332, 0.0537], ["Si", 1.0, 0.3336, 0.0544], ["C", 0.1667, 0.5, 0.0673], ["C", 0.3333, 0.8333, 0.0673], ["C", 0.1667, 1.0, 0.0673], ["C", 0.3333, 0.3333, 0.0673], ["C", 0.5, 0.6667, 0.0673], ["C", 0.5, 0.1667, 0.0673], ["C", 0.6667, 0.5, 0.0673], ["C", 0.8333, 0.8333, 0.0673], ["C", 0.6667, 1.0, 0.0673], ["C", 0.8333, 0.3333, 0.0673], ["C", 0.0, 0.6667, 0.0673], ["C", 0.0, 0.1667, 0.0673], ["Si", 0.1667, 0.5, 0.1079], ["Si", 0.3333, 0.8333, 0.1079], ["Si", 0.1667, 1.0, 0.1079], ["Si", 0.3333, 0.3333, 0.1079], ["Si", 0.5, 0.6667, 0.1079], ["Si", 0.5, 0.1667, 0.1079], ["Si", 0.6667, 0.5, 0.1079], ["Si", 0.8333, 0.8333, 0.1079], ["Si", 0.6667, 1.0, 0.1079], ["Si", 0.8333, 0.3333, 0.1079], ["Si", 0.0, 0.6667, 0.1079], ["Si", 0.0, 0.1667, 0.1079], ["C", 0.1667, 0.6667, 0.1214], ["C", 0.3333, 0.0, 0.1214], ["C", 0.1667, 0.1667, 0.1214], ["C", 0.3333, 0.5, 0.1214], ["C", 0.5, 0.8333, 0.1214], ["C", 0.5, 0.3333, 0.1214], ["C", 0.6667, 0.6667, 0.1214], ["C", 0.8333, 0.0, 0.1214], ["C", 0.6667, 0.1667, 0.1214], ["C", 0.8333, 0.5, 0.1214], ["C", 0.0, 0.8333, 0.1214], ["C", 0.0, 0.3333, 0.1214], ["Si", 0.1667, 0.6667, 0.1619], ["Si", 0.3333, 0.0, 0.1619], ["Si", 0.1667, 0.1667, 0.1619], ["Si", 0.3333, 0.5, 0.1619], ["Si", 0.5, 0.8333, 0.1619], ["Si", 0.5, 0.3333, 0.1619], ["Si", 0.6667, 0.6667, 0.1619], ["Si", 0.8333, 0.0, 0.1619], ["Si", 0.6667, 0.1667, 0.1619], ["Si", 0.8333, 0.5, 0.1619], ["Si", 0.0, 0.8333, 0.1619], ["Si", 0.0, 0.3333, 0.1619], ["C", 1.0, 0.5, 0.1753], ["C", 0.1667, 0.8333, 0.1753], ["C", 0.0, 0.0, 0.1753], ["C", 0.1667, 0.3333, 0.1753], ["C", 0.3333, 0.6667, 0.1753], ["C", 0.3333, 0.1667, 0.1753], ["C", 0.5, 0.5, 0.1753], ["C", 0.6667, 0.8333, 0.1753], ["C", 0.5, 1.0, 0.1753], ["C", 0.6667, 0.3333, 0.1753], ["C", 0.8333, 0.6667, 0.1753], ["C", 0.8333, 0.1667, 0.1753], ["Si", 1.0, 0.5, 0.2159], ["Si", 0.1667, 0.8333, 0.2159], ["Si", 0.0, 0.0, 0.2159], ["Si", 0.1667, 0.3333, 0.2159], ["Si", 0.3333, 0.6667, 0.2159], ["Si", 0.3333, 0.1667, 0.2159], ["Si", 0.5, 0.5, 0.2159], ["Si", 0.6667, 0.8333, 0.2159], ["Si", 0.5, 1.0, 0.2159], ["Si", 0.6667, 0.3333, 0.2159], ["Si", 0.8333, 0.6667, 0.2159], ["Si", 0.8333, 0.1667, 0.2159], ["C", 0.1667, 0.6667, 0.2294], ["C", 0.3333, 0.0, 0.2294], ["C", 0.1667, 0.1667, 0.2294], ["C", 0.3333, 0.5, 0.2294], ["C", 0.5, 0.8333, 0.2294], ["C", 0.5, 0.3333, 0.2294], ["C", 0.6667, 0.6667, 0.2294], ["C", 0.8333, 0.0, 0.2294], ["C", 0.6667, 0.1667, 0.2294], ["C", 0.8333, 0.5, 0.2294], ["C", 0.0, 0.8333, 0.2294], ["C", 0.0, 0.3333, 0.2294], ["H", 0.1667, 0.6667, 0.2523], ["H", 0.3333, 0.0, 0.2523], ["H", 0.1667, 0.1667, 0.2523], ["H", 0.3333, 0.5, 0.2523], ["H", 0.5, 0.8333, 0.2523], ["H", 0.5, 0.3333, 0.2523], ["H", 0.6667, 0.6667, 0.2523], ["H", 0.8333, 0.0, 0.2523], ["H", 0.6667, 0.1667, 0.2523], ["H", 0.8333, 0.5, 0.2523], ["H", 0.0, 0.8333, 0.2523], ["H", 0.0, 0.3333, 0.2523], ["O", 0.7985, 0.1401, 0.623], ["O", 0.9083, 0.7078, 0.7726], ["O", 0.6581, 0.7663, 0.7751], ["Ga", 0.3015, 0.5216, 0.7634], ["O", 0.8554, 0.5556, 0.9174], ["O", 0.186, 0.0037, 0.9116], ["Ge", 0.4571, 0.747, 0.6567], ["Ga", 0.29, 0.9874, 0.9437], ["O", 0.4777, 0.1493, 0.8088], ["Ge", 0.2548, 0.7883, 0.7577], ["Ge", 0.5652, 0.7967, 0.7472], ["O", 0.8059, 0.6542, 0.9649], ["Ga", 0.5725, 0.3176, 0.7854], ["Ga", 0.3196, 0.1514, 0.694], ["O", 0.3483, 0.6823, 0.9655], ["O", 0.4317, 0.6306, 0.7353], ["O", 0.6836, 0.9821, 0.922], ["Ga", 0.2239, 0.4964, 0.8788], ["Ge", 0.5541, 0.6009, 0.7946], ["Ge", 0.906, 0.5562, 0.7873], ["O", 0.4518, 0.8701, 0.7636], ["O", 0.3664, 0.0282, 0.6772], ["O", 0.8546, 0.6594, 0.8592], ["Ga", 0.3557, 0.5367, 0.9445], ["O", 0.8568, 0.8442, 0.9199], ["Ga", 0.3618, 0.3399, 0.6375], ["O", 0.4798, 0.9896, 0.9657], ["O", 0.1439, 0.3451, 0.7509], ["O", 0.6684, 0.8061, 0.6217], ["O", 0.2153, 0.4397, 0.9169], ["O", 0.974, 0.0498, 0.7283], ["Ge", 0.5447, 0.675, 0.8872], ["O", 0.3794, 0.5728, 0.7988], ["Ga", 0.5423, 0.0358, 0.7879], ["O", 0.222, 0.8856, 0.7832], ["O", 0.9918, 0.0113, 0.622], ["O", 0.1863, 0.6498, 0.8742], ["O", 0.8397, 0.8192, 0.6682], ["O", 0.7467, 0.5433, 0.6639], ["O", 0.6287, 0.5894, 0.9049], ["O", 0.5122, 0.4399, 0.7759], ["O", 0.4911, 0.0139, 0.6214], ["O", 0.8779, 0.4353, 0.7583], ["O", 0.6908, 0.3402, 0.9624], ["O", 0.4049, 0.5535, 0.8658], ["Ge", 0.1679, 0.6966, 0.6942], ["Ge", 0.8952, 0.304, 0.877], ["Ga", 0.5025, 0.8723, 0.9384], ["O", 0.0741, 0.7489, 0.6714], ["O", 0.0624, 0.331, 0.8672], ["O", 0.9643, 0.9903, 0.9658], ["Ge", 0.0232, 0.994, 0.9082], ["O", 0.981, 0.9831, 0.8711], ["Ga", 0.9386, 0.625, 0.6462], ["O", 0.3302, 0.1515, 0.9639], ["O", 0.8755, 0.4427, 0.8618], ["O", 0.1746, 0.5978, 0.7614], ["O", 0.3255, 0.7047, 0.6828], ["O", 0.49, 0.5102, 0.9638], ["O", 0.355, 0.6861, 0.6244], ["O", 0.5194, 0.5028, 0.6209], ["Ga", 0.0278, 0.4293, 0.7373], ["Ge", 0.7782, 0.6594, 0.9282], ["O", 0.2004, 0.3397, 0.6243], ["O", 0.5611, 0.3143, 0.8608], ["Ge", 0.4453, 0.1489, 0.846], ["O", 0.6822, 0.2155, 0.6713], ["O", 0.2127, 0.8189, 0.7238], ["O", 0.8573, 0.236, 0.7258], ["O", 0.7414, 0.4337, 0.807], ["Ga", 0.2459, 0.9842, 0.647], ["O", 0.158, 0.8346, 0.9652], ["Ge", 0.1341, 0.1696, 0.7461], ["O", 0.9053, 0.3345, 0.917], ["Ge", 0.694, 0.6831, 0.6465], ["O", 0.5374, 0.6437, 0.6671], ["O", 0.6481, 0.3249, 0.6249], ["O", 0.7443, 0.1438, 0.8708], ["Ge", 0.6323, 0.3521, 0.669], ["O", 0.9972, 0.4878, 0.9649], ["O", 0.9751, 0.121, 0.9203], ["Ga", 0.7204, 0.2932, 0.7311], ["O", 0.6669, 0.8489, 0.9671], ["O", 0.6711, 0.9365, 0.724], ["O", 0.858, 0.1699, 0.9656], ["O", 0.59, 0.927, 0.6644], ["O", 0.0481, 0.5171, 0.7037], ["Ge", 0.9599, 0.9975, 0.6589], ["O", 0.1425, 0.0637, 0.6695], ["Ga", 0.6318, 0.9856, 0.8507], ["Ge", 0.8407, 0.0731, 0.7118], ["O", 0.4573, 0.7017, 0.9166], ["O", 0.6515, 0.6191, 0.8259], ["O", 0.6326, 0.3567, 0.7085], ["O", 0.8355, 0.6837, 0.6205], ["O", 0.9884, 0.5148, 0.6247], ["O", 0.2738, 0.1368, 0.8471], ["O", 0.1127, 0.0829, 0.7785], ["Ga", 0.049, 0.8903, 0.7827], ["O", 0.2903, 0.2034, 0.7286], ["O", 0.1774, 0.3547, 0.9667], ["O", 0.8902, 0.0997, 0.6757], ["O", 0.6415, 0.9908, 0.8125], ["O", 0.6647, 0.8287, 0.864], ["Ge", 0.8485, 0.4281, 0.9416], ["O", 0.9738, 0.8979, 0.8206], ["O", 0.3252, 0.1587, 0.6214], ["O", 0.3654, 0.9057, 0.9173], ["O", 0.5999, 0.1918, 0.7619], ["O", 0.1454, 0.8447, 0.8586], ["O", 0.4438, 0.3188, 0.6705], ["Ga", 0.7995, 0.7849, 0.8434], ["Ge", 0.6434, 0.0855, 0.6448], ["Ga", 0.2899, 0.8493, 0.8821], ["O", 0.1593, 0.8423, 0.6211], ["Ga", 0.0259, 0.6353, 0.852], ["O", 0.0371, 0.6069, 0.8135], ["Ge", 0.815, 0.9979, 0.9464], ["Ga", 0.0494, 0.3046, 0.9367], ["O", 0.4488, 0.9894, 0.8586], ["Ge", 0.1077, 0.9797, 0.8477], ["Ga", 0.7204, 0.4716, 0.8465]]}, "structure_after_r2scan": {"lattice_angstrom": [[9.228, 5.328, 0.0], [-9.228, 5.328, 0.0], [0.0, 0.0, 46.658]], "sites_fractional": [["Si", 0.9974, 0.5005, 0.5896], ["Si", 0.1657, 0.8336, 0.5866], ["Si", 0.998, 0.0015, 0.5867], ["Si", 0.1721, 0.3346, 0.5893], ["Si", 0.3384, 0.6708, 0.5891], ["Si", 0.331, 0.1635, 0.5852], ["Si", 0.5045, 0.5019, 0.5854], ["Si", 0.6682, 0.8289, 0.587], ["Si", 0.4993, 0.0024, 0.5861], ["Si", 0.662, 0.3324, 0.5899], ["Si", 0.834, 0.668, 0.5849], ["Si", 0.8269, 0.1618, 0.588], ["C", 0.1675, 0.6657, 0.5753], ["C", 0.3321, 0.9982, 0.5729], ["C", 0.1656, 0.1669, 0.5736], ["C", 0.3355, 0.5031, 0.5746], ["C", 0.5027, 0.8355, 0.5745], ["C", 0.4984, 0.3317, 0.5735], ["C", 0.6681, 0.6661, 0.5722], ["C", 0.8314, 0.9988, 0.5737], ["C", 0.6659, 0.1694, 0.574], ["C", 0.831, 0.4981, 0.5746], ["C", 0.0004, 0.8352, 0.5732], ["C", 0.0001, 0.3321, 0.577], ["Si", 0.1668, 0.666, 0.5342], ["Si", 0.333, 0.9995, 0.5329], ["Si", 0.1662, 0.167, 0.5334], ["Si", 0.3332, 0.5005, 0.5338], ["Si", 0.5006, 0.8336, 0.5337], ["Si", 0.5002, 0.3329, 0.5333], ["Si", 0.6668, 0.6665, 0.5326], ["Si", 0.8327, 0.9997, 0.5334], ["Si", 0.6667, 0.1677, 0.5337], ["Si", 0.8324, 0.4987, 0.5339], ["Si", 0.0002, 0.8339, 0.5331], ["Si", 0.0002, 0.3331, 0.5347], ["C", 0.1667, 0.5, 0.52], ["C", 0.3333, 0.8333, 0.52], ["C", 0.1667, 1.0, 0.52], ["C", 0.3333, 0.3333, 0.52], ["C", 0.5, 0.6667, 0.52], ["C", 0.5, 0.1667, 0.52], ["C", 0.6667, 0.5, 0.52], ["C", 0.8333, 0.8333, 0.52], ["C", 0.6667, 1.0, 0.52], ["C", 0.8333, 0.3333, 0.52], ["C", 0.0, 0.6667, 0.52], ["C", 0.0, 0.1667, 0.52], ["Si", 0.1667, 0.5, 0.4794], ["Si", 0.3333, 0.8333, 0.4794], ["Si", 0.1667, 1.0, 0.4794], ["Si", 0.3333, 0.3333, 0.4794], ["Si", 0.5, 0.6667, 0.4794], ["Si", 0.5, 0.1667, 0.4794], ["Si", 0.6667, 0.5, 0.4794], ["Si", 0.8333, 0.8333, 0.4794], ["Si", 0.6667, 1.0, 0.4794], ["Si", 0.8333, 0.3333, 0.4794], ["Si", 0.0, 0.6667, 0.4794], ["Si", 0.0, 0.1667, 0.4794], ["C", 0.1667, 0.6667, 0.4659], ["C", 0.3333, 0.0, 0.4659], ["C", 0.1667, 0.1667, 0.4659], ["C", 0.3333, 0.5, 0.4659], ["C", 0.5, 0.8333, 0.4659], ["C", 0.5, 0.3333, 0.4659], ["C", 0.6667, 0.6667, 0.4659], ["C", 0.8333, 0.0, 0.4659], ["C", 0.6667, 0.1667, 0.4659], ["C", 0.8333, 0.5, 0.4659], ["C", 0.0, 0.8333, 0.4659], ["C", 0.0, 0.3333, 0.4659], ["Si", 0.1667, 0.6667, 0.4254], ["Si", 0.3333, 0.0, 0.4254], ["Si", 0.1667, 0.1667, 0.4254], ["Si", 0.3333, 0.5, 0.4254], ["Si", 0.5, 0.8333, 0.4254], ["Si", 0.5, 0.3333, 0.4254], ["Si", 0.6667, 0.6667, 0.4254], ["Si", 0.8333, 0.0, 0.4254], ["Si", 0.6667, 0.1667, 0.4254], ["Si", 0.8333, 0.5, 0.4254], ["Si", 0.0, 0.8333, 0.4254], ["Si", 0.0, 0.3333, 0.4254], ["C", 1.0, 0.5, 0.4121], ["C", 0.1667, 0.8333, 0.4121], ["C", 0.0, 0.0, 0.4121], ["C", 0.1667, 0.3333, 0.4121], ["C", 0.3333, 0.6667, 0.4121], ["C", 0.3333, 0.1667, 0.4121], ["C", 0.5, 0.5, 0.4121], ["C", 0.6667, 0.8333, 0.4121], ["C", 0.5, 1.0, 0.4121], ["C", 0.6667, 0.3333, 0.4121], ["C", 0.8333, 0.6667, 0.4121], ["C", 0.8333, 0.1667, 0.4121], ["Si", 1.0, 0.5, 0.3715], ["Si", 0.1667, 0.8333, 0.3715], ["Si", 0.0, 0.0, 0.3715], ["Si", 0.1667, 0.3333, 0.3715], ["Si", 0.3333, 0.6667, 0.3715], ["Si", 0.3333, 0.1667, 0.3715], ["Si", 0.5, 0.5, 0.3715], ["Si", 0.6667, 0.8333, 0.3715], ["Si", 0.5, 1.0, 0.3715], ["Si", 0.6667, 0.3333, 0.3715], ["Si", 0.8333, 0.6667, 0.3715], ["Si", 0.8333, 0.1667, 0.3715], ["C", 0.1667, 0.6667, 0.358], ["C", 0.3333, 0.0, 0.358], ["C", 0.1667, 0.1667, 0.358], ["C", 0.3333, 0.5, 0.358], ["C", 0.5, 0.8333, 0.358], ["C", 0.5, 0.3333, 0.358], ["C", 0.6667, 0.6667, 0.358], ["C", 0.8333, 0.0, 0.358], ["C", 0.6667, 0.1667, 0.358], ["C", 0.8333, 0.5, 0.358], ["C", 0.0, 0.8333, 0.358], ["C", 0.0, 0.3333, 0.358], ["H", 0.1667, 0.6667, 0.335], ["H", 0.3333, 0.0, 0.335], ["H", 0.1667, 0.1667, 0.335], ["H", 0.3333, 0.5, 0.335], ["H", 0.5, 0.8333, 0.335], ["H", 0.5, 0.3333, 0.335], ["H", 0.6667, 0.6667, 0.335], ["H", 0.8333, 0.0, 0.335], ["H", 0.6667, 0.1667, 0.335], ["H", 0.8333, 0.5, 0.335], ["H", 0.0, 0.8333, 0.335], ["H", 0.0, 0.3333, 0.335], ["Si", 0.0016, 0.4988, 0.0006], ["Si", 0.1646, 0.8328, 0.9995], ["Si", 0.9949, 0.997, 0.0002], ["Si", 0.1692, 0.3347, 0.0019], ["Si", 0.3359, 0.6698, 0.0005], ["Si", 0.3337, 0.1632, 0.9983], ["Si", 0.4986, 0.5003, 0.9987], ["Si", 0.6655, 0.8343, 0.0022], ["Si", 0.4967, 0.998, 0.0004], ["Si", 0.6704, 0.3334, 0.9982], ["Si", 0.8294, 0.6662, 1.0], ["Si", 0.8375, 0.1666, 0.0012], ["C", 0.1666, 0.6661, 0.0128], ["C", 0.3319, 0.9987, 0.0139], ["C", 0.1663, 0.1646, 0.0126], ["C", 0.3349, 0.5018, 0.014], ["C", 0.4996, 0.8343, 0.0144], ["C", 0.5022, 0.3334, 0.0113], ["C", 0.6646, 0.6659, 0.0135], ["C", 0.8325, 0.9999, 0.0149], ["C", 0.6678, 0.1665, 0.0122], ["C", 0.8342, 0.5003, 0.0126], ["C", 0.9973, 0.8315, 0.013], ["C", 0.0011, 0.3336, 0.0142], ["Si", 0.1667, 0.6665, 0.0537], ["Si", 0.3328, 0.9998, 0.0538], ["Si", 0.1667, 0.1657, 0.0535], ["Si", 0.3341, 0.5006, 0.0541], ["Si", 0.4996, 0.8334, 0.0544], ["Si", 0.5006, 0.3332, 0.0529], ["Si", 0.666, 0.6662, 0.0539], ["Si", 0.8333, 0.0001, 0.0546], ["Si", 0.6665, 0.1666, 0.0535], ["Si", 0.8333, 0.5, 0.0536], ["Si", 0.9995, 0.833, 0.0537], ["Si", 0.0001, 0.3334, 0.0544], ["C", 0.1667, 0.5, 0.0673], ["C", 0.3333, 0.8333, 0.0673], ["C", 0.1667, 1.0, 0.0673], ["C", 0.3333, 0.3333, 0.0673], ["C", 0.5, 0.6667, 0.0673], ["C", 0.5, 0.1667, 0.0673], ["C", 0.6667, 0.5, 0.0673], ["C", 0.8333, 0.8333, 0.0673], ["C", 0.6667, 1.0, 0.0673], ["C", 0.8333, 0.3333, 0.0673], ["C", 0.0, 0.6667, 0.0673], ["C", 0.0, 0.1667, 0.0673], ["Si", 0.1667, 0.5, 0.1079], ["Si", 0.3333, 0.8333, 0.1079], ["Si", 0.1667, 1.0, 0.1079], ["Si", 0.3333, 0.3333, 0.1079], ["Si", 0.5, 0.6667, 0.1079], ["Si", 0.5, 0.1667, 0.1079], ["Si", 0.6667, 0.5, 0.1079], ["Si", 0.8333, 0.8333, 0.1079], ["Si", 0.6667, 1.0, 0.1079], ["Si", 0.8333, 0.3333, 0.1079], ["Si", 0.0, 0.6667, 0.1079], ["Si", 0.0, 0.1667, 0.1079], ["C", 0.1667, 0.6667, 0.1214], ["C", 0.3333, 0.0, 0.1214], ["C", 0.1667, 0.1667, 0.1214], ["C", 0.3333, 0.5, 0.1214], ["C", 0.5, 0.8333, 0.1214], ["C", 0.5, 0.3333, 0.1214], ["C", 0.6667, 0.6667, 0.1214], ["C", 0.8333, 0.0, 0.1214], ["C", 0.6667, 0.1667, 0.1214], ["C", 0.8333, 0.5, 0.1214], ["C", 0.0, 0.8333, 0.1214], ["C", 0.0, 0.3333, 0.1214], ["Si", 0.1667, 0.6667, 0.1619], ["Si", 0.3333, 0.0, 0.1619], ["Si", 0.1667, 0.1667, 0.1619], ["Si", 0.3333, 0.5, 0.1619], ["Si", 0.5, 0.8333, 0.1619], ["Si", 0.5, 0.3333, 0.1619], ["Si", 0.6667, 0.6667, 0.1619], ["Si", 0.8333, 0.0, 0.1619], ["Si", 0.6667, 0.1667, 0.1619], ["Si", 0.8333, 0.5, 0.1619], ["Si", 0.0, 0.8333, 0.1619], ["Si", 0.0, 0.3333, 0.1619], ["C", 1.0, 0.5, 0.1753], ["C", 0.1667, 0.8333, 0.1753], ["C", 0.0, 0.0, 0.1753], ["C", 0.1667, 0.3333, 0.1753], ["C", 0.3333, 0.6667, 0.1753], ["C", 0.3333, 0.1667, 0.1753], ["C", 0.5, 0.5, 0.1753], ["C", 0.6667, 0.8333, 0.1753], ["C", 0.5, 1.0, 0.1753], ["C", 0.6667, 0.3333, 0.1753], ["C", 0.8333, 0.6667, 0.1753], ["C", 0.8333, 0.1667, 0.1753], ["Si", 1.0, 0.5, 0.2159], ["Si", 0.1667, 0.8333, 0.2159], ["Si", 0.0, 0.0, 0.2159], ["Si", 0.1667, 0.3333, 0.2159], ["Si", 0.3333, 0.6667, 0.2159], ["Si", 0.3333, 0.1667, 0.2159], ["Si", 0.5, 0.5, 0.2159], ["Si", 0.6667, 0.8333, 0.2159], ["Si", 0.5, 1.0, 0.2159], ["Si", 0.6667, 0.3333, 0.2159], ["Si", 0.8333, 0.6667, 0.2159], ["Si", 0.8333, 0.1667, 0.2159], ["C", 0.1667, 0.6667, 0.2294], ["C", 0.3333, 0.0, 0.2294], ["C", 0.1667, 0.1667, 0.2294], ["C", 0.3333, 0.5, 0.2294], ["C", 0.5, 0.8333, 0.2294], ["C", 0.5, 0.3333, 0.2294], ["C", 0.6667, 0.6667, 0.2294], ["C", 0.8333, 0.0, 0.2294], ["C", 0.6667, 0.1667, 0.2294], ["C", 0.8333, 0.5, 0.2294], ["C", 0.0, 0.8333, 0.2294], ["C", 0.0, 0.3333, 0.2294], ["H", 0.1667, 0.6667, 0.2523], ["H", 0.3333, 0.0, 0.2523], ["H", 0.1667, 0.1667, 0.2523], ["H", 0.3333, 0.5, 0.2523], ["H", 0.5, 0.8333, 0.2523], ["H", 0.5, 0.3333, 0.2523], ["H", 0.6667, 0.6667, 0.2523], ["H", 0.8333, 0.0, 0.2523], ["H", 0.6667, 0.1667, 0.2523], ["H", 0.8333, 0.5, 0.2523], ["H", 0.0, 0.8333, 0.2523], ["H", 0.0, 0.3333, 0.2523], ["O", 0.7985, 0.1361, 0.6227], ["O", 0.9168, 0.6893, 0.7744], ["O", 0.6607, 0.7416, 0.7699], ["Ga", 0.2988, 0.4972, 0.7611], ["O", 0.8684, 0.5544, 0.9176], ["O", 0.1991, 0.0078, 0.9124], ["Ge", 0.4596, 0.7439, 0.6559], ["Ga", 0.3007, 0.9852, 0.9445], ["O", 0.4938, 0.1283, 0.8086], ["Ge", 0.256, 0.7665, 0.7572], ["Ge", 0.5619, 0.7713, 0.7434], ["O", 0.8095, 0.6509, 0.9649], ["Ga", 0.5894, 0.2946, 0.785], ["Ga", 0.3204, 0.1437, 0.6929], ["O", 0.3532, 0.6812, 0.9651], ["O", 0.4239, 0.6057, 0.7323], ["O", 0.6871, 0.9777, 0.9213], ["Ga", 0.2319, 0.4807, 0.879], ["Ge", 0.5662, 0.577, 0.7898], ["Ge", 0.9144, 0.5359, 0.7881], ["O", 0.4533, 0.8453, 0.7618], ["O", 0.3755, 0.0259, 0.6765], ["O", 0.8549, 0.6391, 0.8576], ["Ga", 0.355, 0.5302, 0.9453], ["O", 0.8679, 0.8409, 0.9187], ["Ga", 0.3623, 0.3402, 0.6371], ["O", 0.4822, 0.9874, 0.9653], ["O", 0.1374, 0.3203, 0.7503], ["O", 0.667, 0.8024, 0.6216], ["O", 0.2145, 0.4361, 0.9176], ["O", 0.9653, 0.0258, 0.729], ["Ge", 0.5523, 0.6621, 0.8878], ["O", 0.3875, 0.5345, 0.7951], ["Ga", 0.5474, 0.0086, 0.7866], ["O", 0.2312, 0.8674, 0.7833], ["O", 0.9938, 0.01, 0.6214], ["O", 0.1981, 0.6352, 0.873], ["O", 0.8408, 0.8133, 0.6677], ["O", 0.7437, 0.5362, 0.6639], ["O", 0.641, 0.5823, 0.9051], ["O", 0.5448, 0.4229, 0.7717], ["O", 0.4891, 0.0122, 0.6215], ["O", 0.8786, 0.4158, 0.7586], ["O", 0.6922, 0.3363, 0.9621], ["O", 0.4138, 0.5373, 0.8665], ["Ge", 0.1649, 0.6757, 0.6937], ["Ge", 0.9023, 0.2868, 0.8778], ["Ga", 0.5073, 0.8643, 0.9394], ["O", 0.0646, 0.7249, 0.6726], ["O", 0.0696, 0.3161, 0.8674], ["O", 0.9644, 0.9854, 0.9655], ["Ge", 0.0356, 0.9967, 0.9096], ["O", 0.0007, 0.9925, 0.8722], ["Ga", 0.9341, 0.6147, 0.6458], ["O", 0.3353, 0.1502, 0.9638], ["O", 0.8858, 0.4293, 0.8633], ["O", 0.1751, 0.5764, 0.7618], ["O", 0.3311, 0.7042, 0.6827], ["O", 0.4918, 0.5069, 0.9638], ["O", 0.3538, 0.6834, 0.6242], ["O", 0.5218, 0.502, 0.6208], ["Ga", 0.022, 0.4048, 0.7371], ["Ge", 0.7911, 0.6587, 0.9283], ["O", 0.2012, 0.3381, 0.624], ["O", 0.5657, 0.293, 0.8604], ["Ge", 0.4546, 0.1259, 0.8455], ["O", 0.6883, 0.2137, 0.6704], ["O", 0.206, 0.7949, 0.724], ["O", 0.8529, 0.2152, 0.7246], ["O", 0.7519, 0.4103, 0.8081], ["Ga", 0.2682, 0.9906, 0.6445], ["O", 0.161, 0.8332, 0.965], ["Ge", 0.1287, 0.1455, 0.7456], ["O", 0.9028, 0.3223, 0.9172], ["Ge", 0.6936, 0.678, 0.6458], ["O", 0.5392, 0.6411, 0.667], ["O", 0.6468, 0.3217, 0.6249], ["O", 0.7534, 0.1353, 0.8662], ["Ge", 0.6306, 0.3449, 0.6676], ["O", 0.9995, 0.4814, 0.9646], ["O", 0.9802, 0.1202, 0.9206], ["Ga", 0.7117, 0.2664, 0.7282], ["O", 0.6672, 0.8497, 0.9668], ["O", 0.667, 0.9175, 0.7215], ["O", 0.8619, 0.1685, 0.9655], ["O", 0.5926, 0.924, 0.664], ["O", 0.0592, 0.4938, 0.7034], ["Ge", 0.9669, 0.9889, 0.6579], ["O", 0.1485, 0.0539, 0.6685], ["Ga", 0.6401, 0.9644, 0.8501], ["Ge", 0.8394, 0.0532, 0.7104], ["O", 0.4646, 0.695, 0.9161], ["O", 0.6577, 0.6039, 0.822], ["O", 0.6279, 0.3413, 0.7078], ["O", 0.8345, 0.6784, 0.6205], ["O", 0.9863, 0.5078, 0.6242], ["O", 0.2832, 0.1115, 0.8443], ["O", 0.115, 0.0602, 0.7778], ["Ga", 0.0581, 0.8717, 0.784], ["O", 0.286, 0.1874, 0.7278], ["O", 0.1818, 0.354, 0.967], ["O", 0.9012, 0.0936, 0.6754], ["O", 0.6384, 0.956, 0.8118], ["O", 0.6736, 0.8101, 0.8633], ["Ge", 0.8501, 0.4214, 0.9416], ["O", 0.983, 0.8823, 0.8221], ["O", 0.3295, 0.1607, 0.6208], ["O", 0.3692, 0.8951, 0.9177], ["O", 0.6064, 0.1652, 0.7608], ["O", 0.1449, 0.8266, 0.8619], ["O", 0.4427, 0.3132, 0.6698], ["Ga", 0.7995, 0.7601, 0.8406], ["Ge", 0.6449, 0.0811, 0.6442], ["Ga", 0.2974, 0.8303, 0.8829], ["O", 0.1607, 0.8407, 0.6215], ["Ga", 0.0333, 0.6206, 0.8527], ["O", 0.0459, 0.5888, 0.8145], ["Ge", 0.8182, 0.9971, 0.9464], ["Ga", 0.0491, 0.3013, 0.9383], ["O", 0.4553, 0.9661, 0.8585], ["Ge", 0.1134, 0.9646, 0.8499], ["Ga", 0.7302, 0.4465, 0.8473]]}, "definitions": "The barrier for holes is the channel's valence edge less the insulator's, and that for electrons is the insulator's conduction edge less the channel's. By our own rule, the glass's valence edge passes over one filled level for every 20 anions, which in oxides usually puts it 0.2 to 0.7 eV under the highest, and with nitrogen can put it further. Its conduction edge passes over up to as many empty levels that are spread over fewer than ten atoms.", "run_times": ["r²SCAN and HSE06 on the channel's crystal (8 atoms): 8 s on 16 vCPUs (Intel Xeon).", "melt, quench and vibrations of the glass with PET-MAD, 6 runs (121 atoms): 2,580 to 3,208 s each on 4 vCPUs (AMD EPYC).", "r²SCAN relaxation of the glass in the DFT code, 6 runs (121 atoms): 182 to 1,149 s each on 16 vCPUs (AMD EPYC, Intel Xeon).", "levels of the glass in the DFT code, once with HSE06 and twice with dielectric-dependent PBE0, 6 runs (121 atoms): 630 to 1,525 s each on 16 vCPUs (AMD EPYC, Intel Xeon).", "melt and quench of the insulator on the channel with PET-MAD, 10 runs (290 atoms): 1,014 to 2,062 s each on 16 vCPUs (AMD EPYC, Intel Xeon).", "r²SCAN relaxation of the stack in the DFT code, 10 runs (386 atoms): 185 to 809 s each on 16 vCPUs (Intel Xeon)."]}